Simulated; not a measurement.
{"formula": "WMn2", "space_group": "P6_3/mmc", "property": "magnetic ground state among collinear orders", "method": {"name": "r²SCAN", "program": "dft", "known_error": "On metals of V to Ni other than oxides and halides in our tests, it told rightly whether a magnet has a net moment or is an antiferromagnet in 82 of 96, made strong magnets' net moments 14% too large on average, and gave moments to 13 of 22 that have no magnetic order. Its competing phases and elements may have used any of our builds. Put on one zero, their energies agreed within 0.13 meV per atom in nine of ten, but about one magnetic run in fifty ended in another state."}, "notes": ["The moments are spins alone, and a site's is that within a sphere whose radius is about 0.4 of its atom's shortest bond.", "A label such as Mn1 counts that element's sites, in the structure's order.", "The values with spin–orbit coupling rest on a further run, with no atom moved and the spins started along c. All the others leave it out.", "Plain r²SCAN's moments in the antiferromagnetic metals that we tested were about right where the measured ones are large, but 1 to 2 μB too high where those are about 2 μB or less. Plain r²SCAN also gives moments, small or large, to many metals that have no magnetic order."], "caution": "Some of these results are doubtful; see the notes after them.", "values": {"magnetic_order": "antiferromagnetic", "kind_of_order_is_decided_in_this_method": true, "net_moment_μB_per_formula_unit": 0.0, "site_moments_μB": {"Mn1": [2.41, -2.41], "Mn2": [2.66, -2.66, 2.38, -2.38]}, "with_spin_orbit": {"sizes_of_spin_moments_μB": {"Mn": {"from": 2.37, "to": 2.65}}}, "without_it_on_the_same_k_points": {"sizes_of_spin_moments_μB": {"Mn": {"from": 2.39, "to": 2.66}}}, "list_of_orders": [{"order": "the ground state's order (spins opposed in 2/3 of the Mn2–Mn2 pairs at 2.33 Å, all of the Mn1–Mn2 pairs at 2.40 Å and none of the Mn2–Mn2 pairs at 4.11 Å)", "energy_meV_per_magnetic_atom": -37}, {"order": "spins opposed in 2/3 of the Mn2–Mn2 pairs at 2.33 Å, 2/3 of the Mn1–Mn2 pairs at 2.40 Å and 2/3 of the Mn2–Mn2 pairs at 4.11 Å", "energy_meV_per_magnetic_atom": -18.6}, {"order": "spins opposed in none of the Mn2–Mn2 pairs at 2.33 Å, all of the Mn1–Mn2 pairs at 2.40 Å and none of the Mn2–Mn2 pairs at 4.11 Å", "energy_meV_per_magnetic_atom": 0}]}, "structure": {"cell": {"a": 4.839, "c": 7.79}, "sites": [["W", "4f", "1/3", "2/3", 0.0711], ["Mn", "2a", 0, 0, 0], ["Mn", "6h", 0.8267, 0.6534, 0.25]], "relaxed_in": "r²SCAN", "starting_structure": "a calculated one from the Open Quantum Materials Database"}, "ground_state": {"method": "r²SCAN", "program": "dft", "energy_above_hull_meV_per_atom": 104}, "notes_on_the_results": {"notes": ["By their coarse meshes of k-points, the list's energies can be several meV off.", "Spins are opposed in 2/3 of the Mn2–Mn2 pairs at 2.32 Å and in all of the Mn1–Mn2 pairs at 2.43 Å.", "This is the lowest state found from 30 collinear starts. The list's distances and energies, per Mn, are from rougher runs with fewer k-points, on the structure relaxed from parallel spins. With the two compared states relaxed and with the full k-points, this state lies 50 meV per Mn below the state that parallel spins led to. Some spins of a parallel start turned over by themselves, so there is no relaxed parallel state to compare with. The list leaves out further states, from +13.1 up.", "By our own fit to the orders' energies, the couplings compete. So a non-collinear order, which this search leaves out, may be lower.", "In its magnetic order, a distortion shifts atoms by up to 0.04 Å, which is averaged out in the structure that is given."]}}